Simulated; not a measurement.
{"formula": "Ca5ScZn6", "space_group": "Cmmm", "property": "electric field gradients and quadrupole couplings", "method": {"name": "r²SCAN", "program": "dft", "known_error": "In our tests on 74 crystals, 83 quadrupole couplings of various elements lay typically 10% from the measured ones, and within 25% four times in five, though small ones can be far off."}, "notes": ["The gradients are for atoms at rest. Vzz is the tensor's principal value of largest size. A coupling is the size of eQVzz/h, for the isotope's tabulated quadrupole moment Q (Stone, IAEA, INDC(NDS)-0833, 2021). A site's number counts its element's sites in the structure's order."], "caution": "Some of these results are doubtful; see the notes after them.", "values": {"sites": {"Ca1": {"Vzz_1e21_V_per_m2": -1.58, "asymmetry": 0.25, "isotope": "43Ca", "quadrupole_coupling_size_MHz": 1.56, "highest_NQR_line_MHz": 0.332}, "Ca2": {"Vzz_1e21_V_per_m2": -0.37, "asymmetry": 0.79, "isotope": "43Ca", "quadrupole_coupling_size_MHz": 0.368, "highest_NQR_line_MHz": 0.074}, "Ca3": {"Vzz_1e21_V_per_m2": 0.81, "asymmetry": 0.06, "isotope": "43Ca", "quadrupole_coupling_size_MHz": 0.799, "highest_NQR_line_MHz": 0.171}, "Sc": {"Vzz_1e21_V_per_m2": 0.61, "asymmetry": 0.39, "Vzz_axis": "along c", "isotope": "45Sc", "quadrupole_coupling_size_MHz": 3.24, "highest_NQR_line_MHz": 0.683}, "Zn1": {"Vzz_1e21_V_per_m2": 1.66, "asymmetry": 0.72, "isotope": "67Zn", "quadrupole_coupling_size_MHz": 4.9, "highest_NQR_line_MHz": 1.36}, "Zn2": {"Vzz_1e21_V_per_m2": -1.96, "asymmetry": 0.3, "isotope": "67Zn", "quadrupole_coupling_size_MHz": 5.8, "highest_NQR_line_MHz": 1.71}}}, "structure": {"cell": {"a": 5.051, "b": 15.341, "c": 7.183}, "sites": [["Ca", "2a", 0, 0, 0], ["Ca", "4i", 0, 0.3311, 0], ["Ca", "4j", 0, 0.331, 0.5], ["Sc", "2d", 0, 0, 0.5], ["Zn", "4l", 0, 0.5, 0.2846], ["Zn", "8n", 0, 0.1552, 0.266]], "relaxed_in": "r²SCAN", "starting_structure": "a guess, made by putting other elements into a known structure and scaling its cell"}, "ground_state": {"method": "r²SCAN", "program": "dft", "energy_above_hull_meV_per_atom": 36, "magnetic_order": "none"}, "notes_on_the_results": {"notes": ["At Sc, a coarser mesh of k-points changes the gradient by 7%.", "At Ca1, Ca2, Ca3, Zn1 and Zn2, a coarser mesh of k-points may change the gradient by up to a quarter, or by 0.04 × 10²¹ V/m² where it is small."]}, "run_times": {"this_property": ["r²SCAN single point with electric field gradients, 2 runs (12 atoms): 10 s (320 k-points) and 17 s (648 k-points) on 16 vCPUs (AMD EPYC)."]}}